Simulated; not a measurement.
{"formula": "MoMnNi2P4", "space_group": "Pmm2", "property": "orbital make-up of the electronic states", "method": {"name": "r²SCAN, with Löwdin's projections of the states", "program": "our DFT code", "known_error": "In our tests on 61 crystals, our DFT code and VASP agreed within 0.05 eV on a centre and 1 point on a share nine times in ten, but another choice of orbitals often changes a share by 10 to 60% of itself, and typically moves a centre by 0.1 eV, or by 0.3 for an early metal's d and 0.7 for a metal's p."}, "notes": ["Our DFT code projects the states on free atoms' orbitals, made orthogonal by Löwdin's method, and our own script averages over energy, so counts and shares are approximate.", "A shell's centre is the mean energy of the middle 80% of its filled states, over all its element's atoms, and its marks are the means around their 10% and 90% points. Its count includes its share of the bonds, so a formally empty shell has one too.", "Energies are from the Fermi level, and states are counted down to −12 eV, or −17 for Mo 4d and P 3p. A shell may have gaps between its marks, so its centre is a mean and needn't be a level. Weight in a distant band can pull a mark far out, and the centre too.", "Densities of states are of both spins, and are converged to about 5%, except beside narrow peaks and in dips. Those at the Fermi level are averaged over about 0.1 eV, so beside a steep edge they take in its tail.", "The rest of the states lies in shells that aren't named, such as most elements' outer s, or in no orbital, as between the atoms. Most metals' empty p shells aren't projected on, so their neighbours' counts and shares take in part of that weight.", "The remaining notes are on the crystal's structure and ground state.", "r²SCAN can give a metal moments that are too large, or that the real one lacks, and can choose the wrong order."], "structure": {"cell": {"a": 3.329, "b": 10.843, "c": 5.753}, "sites": [["Mo", "1a", 0, 0, 0], ["Mo", "1c", 0.5, 0, 0.496], ["Mn", "1b", 0, 0.5, 0.0219], ["Mn", "1d", 0.5, 0.5, 0.4727], ["Ni", "2g", 0, 0.255, 0.9898], ["Ni", "2h", 0.5, 0.2567, 0.5054], ["P", "2g", 0, 0.1442, 0.3324], ["P", "2g", 0, 0.3876, 0.6652], ["P", "2h", 0.5, 0.1407, 0.8304], ["P", "2h", 0.5, 0.366, 0.1637]], "relaxed_in": "r²SCAN", "starting_structure": "a calculated one from the Open Quantum Materials Database"}, "values": {"filled_shells": {"Mo 4d": {"electrons_per_atom": 5.4, "centre_eV": -3.51, "lower_mark_eV": -8.1, "upper_mark_eV": -1.1}, "Mn 3d": {"electrons_per_atom": 5.9, "centre_eV": -2.71, "lower_mark_eV": -5.5, "upper_mark_eV": -0.9}, "Ni 3d": {"electrons_per_atom": 8.8, "centre_eV": -2.98, "lower_mark_eV": -5.2, "upper_mark_eV": -1.4}, "P 3p": {"electrons_per_atom": 3.6, "centre_eV": -4.9, "lower_mark_eV": -7.8, "upper_mark_eV": -1.7}}, "states_at_the_fermi_level_per_eV_per_atom": 0.28, "mean_states_per_eV_per_atom_in_ranges_from_the_fermi_level": {"−1.5 to 0 eV": 0.48, "−0.3 to 0 eV": 0.26, "0 to 0.3 eV": 0.34, "0 to 1.5 eV": 0.47}, "shares_at_the_fermi_level_percent": {"Ni 3d": 28, "P 3p": 26, "Mo 4d": 18, "Mn 3d": 16, "the rest": 11}, "states_at_the_fermi_level_per_eV_per_atom_of_its_element": {"Mo 4d": 0.42, "Mn 3d": 0.37, "Ni 3d": 0.32, "P 3p": 0.15}}, "ground_state": {"method": "r²SCAN", "program": "our DFT code", "energy_above_hull_meV_per_atom": 54, "magnetic_order": "antiferromagnetic"}, "notes_on_the_results": {"notes": ["Within 1.5 eV of the Fermi level the density of states, per eV and atom and averaged over about 0.1 eV, is highest (0.77) at the lower end of that range. Within 1.5 eV of the Fermi level it is lowest (0.25) at −0.10 eV.", "The remaining notes are on the crystal's structure and ground state.", "The crystal's relaxation began in space group P-6m2 with 8 atoms in the primitive cell, and didn't keep that symmetry.", "Against the structure on which the magnetic orders were first compared, the lowest one's relaxation shifts atoms by up to 0.14 Å."]}, "run_times": {"this_property": ["Our DFT code, r²SCAN single point with density of states (32 atoms, 176 k-points, 980-point k-mesh for the density of states, spin-polarised): 7.8 min on 16 vCPUs (Intel Xeon)."]}}